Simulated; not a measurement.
{"formula": "PuOs4P12", "space_group": "Im-3", "property": "magnetic ground state among collinear orders", "method": {"name": "r²SCAN", "program": "dft", "known_error": "On compounds of Ce, Yb and the actinides in our tests, it told rightly whether a magnet has a net moment or is an antiferromagnet in 29 of 41, and gave moments to 30 of 43 that have no magnetic order."}, "notes": ["The moments are spins alone, and a site's is that within a sphere whose radius is about 0.4 of its atom's shortest bond.", "The values with spin–orbit coupling rest on a further run, with no atom moved and the spins started along c. All the others leave it out. A small change in an actinide's spin doesn't show that the coupling matters little.", "The polarisation is averaged over about 0.1 eV.", "A partly filled 5f shell has several states in r²SCAN, and a calculation can end in one that is up to 0.1 eV per atom above the lowest, with another gap and another ranking of the magnetic orders. In our tests, r²SCAN's volumes for metals with moments on plutonium ran from 6% too small to 10% too large.", "The moments on plutonium are the spins alone, without the orbital moment, which opposes the spin and is usually as large or larger. The real moments on plutonium, and their order, may be quite different, and in many such metals they vanish. With five 5f electrons plutonium's real moment is about 1 μB at most, and with six it is zero, so a larger spin here doesn't mean a larger real moment.", "DFT can miss strong correlation in the 5f bands of plutonium, so the real states at the Fermi level may be quite different.", "r²SCAN can give a metal moments that are too large, or that the real one lacks, and can choose the wrong order."], "caution": "Some of these results are doubtful; see the notes after them.", "structure": {"cell": {"a": 8.082}, "sites": [["Pu", "2a", 0, 0, 0], ["Os", "8c", 0.25, 0.25, 0.25], ["P", "24g", 0, 0.1428, 0.3554]], "relaxed_in": "r²SCAN", "starting_structure": "a calculated one from the Alexandria database"}, "values": {"magnetic_order": "ferromagnetic", "kind_of_order_is_decided_in_this_method": false, "net_moment_μB_per_formula_unit": 4.29, "magnetisation_T": 0.19, "site_moments_μB": {"Pu": 4.76, "Os": -0.08}, "spin_polarisation_at_fermi_level_percent": 64, "with_spin_orbit": {"sizes_of_spin_moments_μB": {"Pu": 4.52}, "net_spin_moment_μB_per_formula_unit": 4.16}, "without_it_on_the_same_k_points": {"sizes_of_spin_moments_μB": {"Pu": 4.77}, "net_spin_moment_μB_per_formula_unit": 4.32}, "list_of_orders_from_another_structure_or_filling": [{"order": "spins opposed in half of the Pu–Pu pairs at 7.00 Å", "energy_meV_per_magnetic_atom": -129}, {"order": "parallel spins", "energy_meV_per_magnetic_atom": 0}, {"order": "spins opposed in all of the Pu–Pu pairs at 7.00 Å", "energy_meV_per_magnetic_atom": 57}]}, "ground_state": {"method": "r²SCAN", "program": "dft", "energy_above_hull_meV_per_atom": 0}, "notes_on_the_results": {"notes": ["Opposed spins lay about as low or lower in the rougher runs, and that order may not have been relaxed in the structure by which parallel spins then gained, so the kind of order isn't decided.", "By their coarse meshes of k-points, the list's energies can be several meV off.", "This is the lowest state found from three collinear starts. The list's distances and energies, per Pu, are from rougher runs with fewer k-points, on the structure to which parallel spins first relaxed. With the two compared states relaxed and with the full k-points, the best other state lies 10.3 meV per Pu higher.", "Parallel spins gain 147 meV per Pu by a distortion that changes the crystal's symmetry, to which an opposed order led, and the comparison allows for that. Much of that gain may come from another filling of the f orbitals, and not from the atoms' moves.", "The list is from before parallel spins gained 147 meV per Pu, so its differences hold much of that gain, and aren't couplings of the spins.", "Spin–orbit coupling takes the ground state's density of states at the Fermi level from 0.15 to 0.12 per eV per atom."]}}